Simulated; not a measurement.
{"formula": "Cu3Mn(PO4)4", "space_group": "Pm", "property": "orbital make-up of the electronic states", "method": {"name": "r²SCAN+U (U = 3 eV on Cu and 1.7 eV on Mn), with Löwdin's projections of the states", "program": "our DFT code", "known_error": "In our tests on eleven compounds of Cr to Ni, VASP's U, which acts on other orbitals than our DFT code's, gave the d states 1 to 9 points more of the valence edge, in one made the lowest empty state another band's, and moved the d states' centre up by up to 0.4 eV and the anion's p down by up to 0.6 in the five where those were compared, while another choice of orbitals often changes a share by 10 to 60% of itself."}, "notes": ["Our DFT code projects the states on free atoms' orbitals, made orthogonal by Löwdin's method, and our own script averages over energy, so counts and shares are approximate.", "A shell's centre is the mean energy of the middle 80% of its filled states, over all its element's atoms, and its marks are the means around their 10% and 90% points. Its count includes its share of the bonds, so a formally empty shell has one too.", "What a shell has below the lowest energy that is counted, as in the 2s bands of N, O and F, is left out, so its count can be short.", "Energies are from the valence-band top, and states are counted down to −12 eV. A shell may have gaps between its marks, so its centre is a mean and needn't be a level. Weight in a distant band can pull a mark far out, and the centre too.", "The U lowers the filled states of the shell that it acts on and raises the empty ones, so these figures depend on its size.", "The shares of the highest filled and the lowest empty state are means over any states that are degenerate with them. Those within 0.3 eV can differ, since a flatter band nearby can outweigh that state.", "The rest of the states lies in shells that aren't named, such as most elements' outer s, or in no orbital, as between the atoms. Most metals' empty p shells aren't projected on, so their neighbours' counts and shares take in part of that weight.", "The remaining notes are on the crystal's structure and ground state.", "In our tests on ten oxides and oxychlorides of divalent Cu, the gap in r²SCAN with a U missed measured ones by 0.4 eV on average, and was from 1.0 too narrow to 0.4 too wide.", "r²SCAN+U can choose the wrong magnetic order, or give one to a crystal that really has none.", "Where Cu is beyond divalent, the gap and the moments can be false: r²SCAN with a U gave both to LaCuO₃, whose films are paramagnetic metals (Wang et al., arXiv:2504.07369, 2025)."], "caution": "The crystal's structure or ground state is in some doubt; see the notes after the results.", "values": {"filled_shells": {"Cu 3d": {"electrons_per_atom": 9.0, "centre_eV": -4.2, "lower_mark_eV": -6.5, "upper_mark_eV": -1.5}, "Mn 3d": {"electrons_per_atom": 4.8, "centre_eV": -4.29, "lower_mark_eV": -6.7, "upper_mark_eV": -1.4}, "P 3p": {"electrons_per_atom": 1.0, "centre_eV": -5.31, "lower_mark_eV": -6.9, "upper_mark_eV": -2.3}, "O 2p": {"electrons_per_atom": 5.0, "centre_eV": -3.24, "lower_mark_eV": -6.9, "upper_mark_eV": -0.7}}, "shares_within_0.3_eV_of_the_valence_band_top_percent": {"O 2p": 83, "Cu 3d": 12, "Mn 3d": 3, "the rest": 2}, "shares_within_0.3_eV_of_the_conduction_band_bottom_percent": {"O 2p": 61, "Cu 3d": 35, "Mn 3d": 1, "P 3p": 1, "the rest": 3}, "shares_of_the_highest_filled_state_percent": {"O 2p": 77, "Cu 3d": 21, "the rest": 2}, "shares_of_the_lowest_empty_state_percent": {"O 2p": 64, "Cu 3d": 31, "Mn 3d": 2, "P 3p": 1, "the rest": 3}, "other_spins_edge_below_the_valence_band_top_eV": 0.07, "other_spins_edge_above_the_conduction_band_bottom_eV": 0.04, "top_and_bottom_have_opposite_spins": true}, "structure": {"cell": {"a": 4.693, "b": 5.702, "c": 9.595, "beta": 90.88}, "sites": [["Cu", "1a", 0, 0, 0], ["Cu", "1a", 0.3664, 0, 0.501], ["Cu", "1b", 0.5034, 0.5, 0.9581], ["Mn", "1b", 0.8896, 0.5, 0.4519], ["P", "1a", 0.5484, 0, 0.8171], ["P", "1a", 0.8468, 0, 0.3129], ["P", "1b", 0.0568, 0.5, 0.1397], ["P", "1b", 0.3217, 0.5, 0.6355], ["O", "1a", 0.1664, 0, 0.3317], ["O", "1a", 0.2305, 0, 0.8401], ["O", "1a", 0.6033, 0, 0.6626], ["O", "1a", 0.7658, 0, 0.1587], ["O", "1b", 0.1276, 0.5, 0.2968], ["O", "1b", 0.2766, 0.5, 0.7904], ["O", "1b", 0.6375, 0.5, 0.6032], ["O", "1b", 0.7376, 0.5, 0.1205], ["O", "2c", 0.2113, 0.2924, 0.0655], ["O", "2c", 0.1525, 0.2978, 0.5599], ["O", "2c", 0.7104, 0.2081, 0.8917], ["O", "2c", 0.7035, 0.2168, 0.3862]], "relaxed_in": "r²SCAN+U (U = 3 eV on Cu and 1.7 eV on Mn)", "starting_structure": "a calculated one from the Materials Project"}, "ground_state": {"method": "r²SCAN+U", "program": "our DFT code", "energy_above_hull_meV_per_atom": 112, "magnetic_order": "ferrimagnetic", "kind_of_order_is_decided_in_this_method": false}, "notes_on_the_results": {"notes": ["The remaining notes are on the crystal's structure and ground state.", "The magnetic order is undecided, since the lowest states are too close to rank with confidence.", "The electrons with a U may settle in several states, and this is the lowest that a search found in this cell."]}, "run_times": {"this_property": ["Our DFT code, r²SCAN+U single point with density of states (24 atoms, 90 k-points, 720-point k-mesh for the density of states, spin-polarised): 3.3 min on 16 vCPUs (AMD EPYC)."]}}